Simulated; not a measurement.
{"formula": "V2SiTe4", "space_group": "P2_1/c", "property": "band gap", "method": {"name": "HSE06, without phonons or spin–orbit coupling, but for the values that name the coupling", "program": "dft", "known_error": "In our tests on 44 magnetic insulators of 3d metals, HSE06 missed the measured gap, mostly an edge of absorption, by 0.7 eV on average, and was usually too wide."}, "notes": ["The least direct gap is taken within one spin.", "HSE06's band edges were sought on its k-mesh, at points where the ground state's bands lie at or near their edges, and where its own levels pointed to a narrower gap. So a place that symmetry doesn't fix is usually taken from those bands, and is only rough.", "HSE06 can open a false gap in a magnetic chalcogenide, pnictide or intermetallic compound of V, Cr, Fe, Co or Ni that is really a metal, or make a real gap far too wide: in one of our tests three times the measured one.", "That is with the moments along c, and is only an estimate, since a magnet's band edges may be other states in the two methods.", "Coordinates of k are in the reciprocal axes of the conventional cell.", "The remaining notes are on the crystal's structure and ground state.", "r²SCAN+rVV10 can choose the wrong magnetic order, or give one to a crystal that really has none."], "values": {"band_gap_eV": 1.2, "gap_type": "indirect", "valence_top_at": "zone-boundary point k = (0.5, 0, 0)", "conduction_bottom_at": "near k = (0.3, 0, −0.44)", "least_direct_gap_eV": 1.26, "least_direct_gap_at": "near k = (0.3, 0, −0.44)", "band_gap_with_spin_orbit_eV": 1.18}, "structure": {"cell": {"a": 6.24, "b": 7.646, "c": 14.898, "beta": 106.96}, "sites": [["V", "4e", 0.1486, 0.0343, 0.2498], ["V", "4e", 0.3517, 0.7156, 0.2501], ["Si", "4e", 0.2499, 0.1251, 0.7503], ["Te", "4e", 0.0614, 0.2394, 0.8774], ["Te", "4e", 0.1155, 0.7378, 0.8772], ["Te", "4e", 0.3846, 0.5118, 0.6226], ["Te", "4e", 0.4379, 0.0115, 0.6229]], "relaxed_in": "r²SCAN+rVV10", "starting_structure": "a guess, made by putting other elements into another crystal's structure, and relaxing or resizing it with learned potentials"}, "ground_state": {"method": "r²SCAN+rVV10", "program": "dft", "energy_above_hull_meV_per_atom": 67, "band_gap_eV": 0.84, "band_gap_with_spin_orbit_eV": 0.82, "magnetic_order": "ferrimagnetic"}, "notes_on_the_results": {"notes": ["At their nearest, the two edges' k-points lie 0.27 Å⁻¹ apart.", "Both edges belong to the spin of the positive moments.", "The gap with spin–orbit coupling is HSE06's, less the 0.02 eV that the coupling takes from the gap in r²SCAN+rVV10 on this structure.", "The remaining notes are on the crystal's structure and ground state.", "Its opposed V moments are equal, as in an antiferromagnet, and it counts as ferrimagnetic only because no symmetry relates their sites."]}, "run_times": {"this_property": ["HSE06 single point with band energies (28 atoms, 18 k-points, bands at 8 k-points, spin-polarised): 86 s on 32 vCPUs (AMD EPYC).", "PBEsol+U single point, 2 runs (28 atoms, 4 k-points, spin-polarised): 10 to 16 s each on 4 vCPUs (AMD EPYC).", "PBEsol+U search for the lowest filling of the orbitals (28 atoms, 4 k-points, spin-polarised, light settings): 25 s on 4 vCPUs (AMD EPYC).", "HSE06 single point (28 atoms, 18 k-points, spin-polarised): 71 s on 32 vCPUs (AMD EPYC).", "Together these used 87 vCPU-minutes."]}}